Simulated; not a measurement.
{"formula": "PbPa2Se6", "space_group": "P-31m", "property": "orbital make-up of the electronic states", "method": {"name": "r²SCAN+rVV10, with Löwdin's projections of the states", "program": "our DFT code", "known_error": "In our tests on 61 crystals, our DFT code and VASP agreed within 0.05 eV on a centre and 1 point on a share nine times in ten, but another choice of orbitals often changes a share by 10 to 60% of itself, and typically moves a centre by 0.1 eV, or by 0.3 for an early metal's d and 0.7 for a metal's p."}, "notes": ["Our DFT code projects the states on free atoms' orbitals, made orthogonal by Löwdin's method, and our own script averages over energy, so counts and shares are approximate.", "A shell's centre is the mean energy of the middle 80% of its filled states, over all its element's atoms, and its marks are the means around their 10% and 90% points. Its count includes its share of the bonds, so a formally empty shell has one too.", "Energies are from the valence-band top, and states are counted down to −12 eV, or −17 for Pb 6s, Pb 6p, Pa 6d and Se 4p. A shell may have gaps between its marks, so its centre is a mean and needn't be a level. Weight in a distant band can pull a mark far out, and the centre too.", "In reality the 5f states of Pa are much changed by spin–orbit coupling and by correlation, which are left out, so their figures are only a rough guide.", "The shares of the highest filled and the lowest empty state are means over any states that are degenerate with them. Those within 0.3 eV can differ, since a flatter band nearby can outweigh that state.", "The rest of the states lies in shells that aren't named, such as most elements' outer s, or in no orbital, as between the atoms. Most metals' empty p shells aren't projected on, so their neighbours' counts and shares take in part of that weight.", "The d shell of Pa is wide enough to take in part of the neighbours' states, so its weight in the filled states can be too high.", "These states are calculated without spin–orbit coupling, which would split Pb 6p and Se 4p.", "The remaining notes are on the crystal's structure and ground state.", "Few compounds of Pa have been made, so a missing competing phase is likelier than usual.", "Without spin–orbit coupling, the gap in r²SCAN+rVV10 of a compound of Pb, Bi or Po can be far wider than the real one, as it is in PbTe and Bi₂Te₃.", "With spin–orbit coupling a gap in r²SCAN+rVV10 is usually too narrow, so it needn't be nearer the real one than the gap without."], "structure": {"cell": {"a": 7.194, "c": 6.253}, "sites": [["Pb", "1a", 0, 0, 0], ["Pa", "2d", "1/3", "2/3", 0.5], ["Se", "6k", 0.3622, 0, 0.2548]], "relaxed_in": "r²SCAN+rVV10", "starting_structure": "a calculated one from the Alexandria database"}, "values": {"filled_shells": {"Pb 6s": {"electrons_per_atom": 1.9, "centre_eV": -7.62, "lower_mark_eV": -9.5, "upper_mark_eV": -2.2}, "Pb 6p": {"electrons_per_atom": 1.5, "centre_eV": null, "lower_mark_eV": null, "upper_mark_eV": -1.8}, "Pa 6d": {"electrons_per_atom": 2.7, "centre_eV": null, "lower_mark_eV": null, "upper_mark_eV": -1.7}, "Pa 5f": {"electrons_per_atom": 1.6, "centre_eV": -1.6, "lower_mark_eV": -2.8, "upper_mark_eV": -0.9}, "Se 4p": {"electrons_per_atom": 4.3, "centre_eV": -2.29, "lower_mark_eV": -3.7, "upper_mark_eV": -1.1}}, "shares_within_0.3_eV_of_the_valence_band_top_percent": {"Se 4p": 69, "Pa 5f": 15, "Pb 6s": 11, "Pb 6p": 1, "Pa 6d": 1, "the rest": 3}, "shares_within_0.3_eV_of_the_conduction_band_bottom_percent": {"Pa 5f": 92, "Pa 6d": 3, "Pb 6p": 2, "Se 4p": 2, "the rest": 1}, "shares_of_the_highest_filled_state_percent": {"Se 4p": 71, "Pa 5f": 15, "Pb 6s": 12, "the rest": 2}, "shares_of_the_lowest_empty_state_percent": {"Pa 5f": 92, "Pb 6p": 3, "Pa 6d": 2, "Se 4p": 1, "the rest": 1}}, "ground_state": {"method": "r²SCAN+rVV10", "program": "our DFT code", "energy_above_hull_meV_per_atom": 43, "magnetic_order": "none"}, "notes_on_the_results": {"notes": ["Part of Pb 6p lies far down, among the s bands, which pull its lower mark down to −11.8 eV, and can pull its centre too, which comes out at −4.04 eV, so neither is given as a value.", "Part of Pa 6d lies far down, among the s bands, which pull its lower mark down to −12.5 eV, and can pull its centre too, which comes out at −4.15 eV, so neither is given as a value."]}, "run_times": {"this_property": ["Our DFT code, r²SCAN+rVV10 single point with density of states (9 atoms, 5×5×5 k-mesh, 9×9×9 k-mesh for the density of states): 34 s on 16 vCPUs (Intel Xeon)."]}}